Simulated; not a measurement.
{"formula": "CrCmO3", "space_group": "Pnma", "property": "band gap", "method": {"name": "HSE06, without phonons or spin–orbit coupling, but for the values that name the coupling", "program": "dft", "known_error": "We have no test on such magnets, and in our tests on four magnetic dioxides of actinides HSE06 missed the measured gap by 0.3 eV on average."}, "notes": ["HSE06's band edges were sought on its k-mesh, at points where the ground state's bands lie at or near their edges, and where its own levels pointed to a narrower gap. So a place that symmetry doesn't fix is usually taken from those bands, and is only rough.", "Excitations within a partly filled d shell can absorb light far below this gap.", "That is with the moments along c, and is only an estimate, since a magnet's band edges may be other states in the two methods.", "Coordinates of k are in the reciprocal axes of the conventional cell.", "The remaining notes are on the crystal's structure and ground state.", "Nearly all the compounds of Cm from which the hull is built are copies of like elements' compounds, so a missing competing phase is likelier than usual.", "r²SCAN+U can choose the wrong magnetic order, or give one to a crystal that really has none."], "structure": {"cell": {"a": 5.537, "b": 7.691, "c": 5.389}, "sites": [["Cr", "4a", 0, 0, 0], ["Cm", "4c", 0.052, 0.25, 0.4874], ["O", "4c", 0.4772, 0.25, 0.5875], ["O", "8d", 0.2075, 0.5462, 0.7057]], "relaxed_in": "r²SCAN+U (U = 1 eV on Cr)", "starting_structure": "a guess, made by putting other elements into another crystal's structure, with its cell estimated from like compounds, by learned potentials and a fit to DFT's volumes"}, "values": {"band_gap_eV": 4.32, "gap_type": "indirect", "valence_top_at": "near k = (0.5, 0.15, 0.48)", "conduction_bottom_at": "Γ", "least_direct_gap_eV": 4.38, "least_direct_gap_at": "Γ", "band_gap_with_spin_orbit_eV": 4.14, "sizes_of_the_largest_moments_within_atomic_spheres_μB": {"Cm": 6.41, "Cr": 2.42}}, "ground_state": {"method": "r²SCAN+U", "program": "dft", "energy_above_hull_meV_per_atom": 0, "band_gap_eV": 2.85, "band_gap_with_spin_orbit_eV": 2.66, "magnetic_order": "antiferromagnetic"}, "notes_on_the_results": {"notes": ["The gap with spin–orbit coupling is HSE06's, less the 0.18 eV that the coupling takes from the gap in r²SCAN+U on this structure."]}, "run_times": {"this_property": ["HSE06 single point with band energies (20 atoms, 32 k-points, bands at 3 k-points, spin-polarised): 5.4 min on 16 vCPUs (Intel Xeon)."]}}